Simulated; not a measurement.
{"formula": "BaHfGeO5", "space_group": "C2/c", "property": "elastic stiffness", "method": {"name": "r²SCAN, from the stresses under strains of about 1% with the atoms relaxed, at 0 K", "program": "dft", "known_error": "In our tests of r²SCAN on semiconductors and insulators without moments, the bulk modulus was typically 6% from the measured one (167 crystals), and the shear modulus 4%, mostly too high (57)."}, "notes": ["The constants are the independent ones, in Voigt's notation, with x along a and y in the plane of a and b.", "The values leave out spin–orbit coupling.", "The remaining notes are on the crystal's structure and ground state.", "The gap in r²SCAN is typically 20 to 30% too narrow, by our tests."], "structure": {"cell": {"a": 7.142, "b": 9.547, "c": 7.619, "beta": 113.71}, "sites": [["Ba", "4e", 0, 0.3315, 0.25], ["Hf", "4a", 0, 0, 0], ["Ge", "4e", 0, 0.6875, 0.25], ["O", "4e", 0, 0.0649, 0.25], ["O", "8f", 0.0906, 0.206, 0.6108], ["O", "8f", 0.192, 0.425, 0.9054]], "relaxed_in": "r²SCAN", "starting_structure": "a calculated one from the Alexandria database"}, "values": {"bulk_modulus_GPa": null, "shear_modulus_GPa": null, "young_modulus_GPa": null, "poisson_ratio": null, "elastically_stable": false, "density_g_per_cm3": 6.54}, "ground_state": {"method": "r²SCAN", "program": "dft", "energy_above_hull_meV_per_atom": 9, "magnetic_order": "none"}, "notes_on_the_results": {"notes": ["The crystal is mechanically unstable, and has no moduli: a strain in the proportions ε₄ = 1, ε₆ = −0.4 lowers its energy."]}, "run_times": {"this_property": ["r²SCAN relaxation in a fixed cell for the elastic constants, 9 runs (16 atoms, 84 k-points): from 11 s (2 steps) to 30 s (6 steps) on 16 vCPUs (AMD EPYC), summing to 3.1 min."]}}